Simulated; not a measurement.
{"formula": "C7H4OBr2", "space_group": "P2_1/m", "property": "electric field gradients and quadrupole couplings", "method": {"name": "r²SCAN+rVV10", "program": "dft", "known_error": "In our tests on 74 crystals, 83 quadrupole couplings of various elements lay typically 10% from the measured ones, and within 25% four times in five, though small ones can be far off."}, "notes": ["The gradients are for atoms at rest. Vzz is the tensor's principal value of largest size. A coupling is the size of eQVzz/h, for the isotope's tabulated quadrupole moment Q (Stone, IAEA, INDC(NDS)-0833, 2021). A site's number counts its element's sites in the structure's order.", "Our tests had no ²H. Where water or a CH₃, NH₃ or NH₄ group turns, a measured coupling is an average, and can be far smaller."], "caution": "The crystal's structure or ground state is in some doubt; see the notes after the results.", "values": {"sites": {"C1": {"Vzz_1e21_V_per_m2": 3.09, "asymmetry": 0.1}, "C2": {"Vzz_1e21_V_per_m2": -3.37, "asymmetry": 0.69}, "C3": {"Vzz_1e21_V_per_m2": 3.38, "asymmetry": 0.19}, "C4": {"Vzz_1e21_V_per_m2": 3.52, "asymmetry": 0.3}, "H1": {"Vzz_1e21_V_per_m2": 2.75, "asymmetry": 0.06, "isotope": "2H", "quadrupole_coupling_size_MHz": 0.19, "highest_NQR_line_MHz": 0.145}, "H2": {"Vzz_1e21_V_per_m2": 2.77, "asymmetry": 0.07, "isotope": "2H", "quadrupole_coupling_size_MHz": 0.192, "highest_NQR_line_MHz": 0.147}, "O": {"Vzz_1e21_V_per_m2": -16.7, "asymmetry": 0.07, "isotope": "17O", "quadrupole_coupling_size_MHz": 10.3, "highest_NQR_line_MHz": 3.09}, "Br": {"Vzz_1e21_V_per_m2": 73.9, "asymmetry": 0.2, "Vzz_axis": "towards a neighbouring C", "isotope": "79Br", "quadrupole_coupling_size_MHz": 552, "highest_NQR_line_MHz": 278}}}, "structure": {"cell": {"a": 3.971, "b": 14.714, "c": 6, "beta": 94.76}, "sites": [["C", "2e", 0.1248, 0.25, 0.2063], ["C", "4f", 0.2404, 0.1646, 0.1139], ["C", "4f", 0.4028, 0.1448, 0.928], ["C", "4f", 0.474, 0.7035, 0.2318], ["H", "4f", 0.3584, 0.671, 0.3687], ["H", "4f", 0.4435, 0.0731, 0.8976], ["O", "2e", 0.9406, 0.25, 0.3616], ["Br", "4f", 0.1247, 0.0626, 0.287]], "relaxed_in": "r²SCAN+rVV10", "starting_structure": "a measured one from the Crystallography Open Database"}, "ground_state": {"method": "r²SCAN+rVV10", "program": "dft", "energy_above_hull_meV_per_atom": 331, "magnetic_order": "none"}, "notes_on_the_results": {"notes": ["By Löwdin's projections, Br's p orbital along the axis of Vzz holds 1.20 electrons, and the two across it 1.93 each on average. These counts move charge from anions to cations, so they compare only between sites with like neighbours, and to about 0.03 electron. In our tests such counts followed large changes of a gradient, but not always those of about 10%.", "The remaining notes are on the crystal's structure and ground state.", "In our tests on crystals of molecules, so narrow a gap in r²SCAN+rVV10 was typically 25 to 40% narrower than HSE06's, which may itself be too narrow."]}, "run_times": {"this_property": ["r²SCAN+rVV10 single point with electric field gradients (28 atoms, 120 k-points): 9 s on 16 vCPUs (AMD EPYC).", "r²SCAN+rVV10 single point (28 atoms, 120 k-points): 14 s on 16 vCPUs (AMD EPYC).", "Together these used 6.1 vCPU-minutes."]}}